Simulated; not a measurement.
{"material": "Fm-3m VN(100) on I4/m Ti₅Se₄(110)", "family": "joints between two conductors", "design": {"substrate": "Ti5Se4", "film": "VN", "fit": 1}, "method": "One abrupt interface between two stoichiometric slabs in vacuum, at 0 K, with the film strained to the substrate. Indices are on the axes of each space group's standard setting. Each crystal was relaxed beforehand in r²SCAN+rVV10 in VASP. The learned potential PET-MAD ranked its faces and endings, and with D3 chose the arrangement, and but for magnetic metals and some other magnets set the film's thinning and inner displacements and each slab's far face, which DFT holds as they are. r²SCAN+rVV10 in our DFT code (PAW, 480 eV, dipole correction) relaxed up to 6 Å on each side of the interface, and the same atoms of each slab alone, for up to three pairs of endings. The values are those of the pair with the highest work of separation less the cost of its two cuts, which is the potential's less what the bare slabs gain in DFT.", "check_against_measurements": {"summary": "The works were compared with published values for 30 pairs. The 6 pairs of solid elements, whose values rest on estimated surface energies, were 0.27 J/m² off (root mean square), but the 24 of a metal on a carbide, nitride or boride, mostly measured as liquid drops and then raised by 28% (the median by which the solid metals' calculated surface energies exceed their liquids' measured surface tensions), were 1.3 J/m² too high on average, and their differences hardly beat predicting none (1.15 against 1.26 J/m²). The work functions of 41 faces, nearly all of elements, were 0.31 eV off, and 0.11 eV too low on average. Works between other compounds, and the distance, are unchecked. About a fifth of the library was added after this comparison: most of its magnets, ordered alloys and semimetals, every crystal of over 24 atoms, and those with Pr, Nd or a noble gas.", "properties": {"work of separation": {"bar": "missed, with an error in a change of 1.18 J/m², against a bar of 0.45 and 1.44 for predicting no change", "least_change_taken_as_resolved": "1.45 J/m²"}, "contact potential": {"bar": "missed, with an error in a change of 0.41 eV, against a bar of 0.30 and 0.82 for predicting no change", "least_change_taken_as_resolved": "0.45 eV"}}}, "warnings": ["VN is taken to have no magnetic order, and so has no spin here, whether or not r²SCAN would give it a moment.", "Nothing tests how far the two crystals would react in time, or whether this interface could be grown. Other faces, endings or oxygen contents can give very different values."], "substrate": {"formula": "Ti5Se4", "space_group": "I4/m", "lattice_lengths_A": [9.658, 9.658, 3.485], "face": "(110)", "cells_in_the_ending": 1, "outer_planes_before_relaxing": "TiSe, Se at 0.8 Å, Ti at 1.8 Å, Ti at 2.3 Å", "on_the_relaxed_bare_face": "each element's outermost atom lies at a depth of 0.0 Å for Se and 0.3 Å for Ti", "bare_work_function_eV": 3.62}, "film": {"formula": "VN", "space_group": "Fm-3m", "lattice_lengths_A": [4.099, 4.099, 4.099], "face": "(100)", "cells_in_the_ending": 1, "outer_planes_before_relaxing": "VN, VN at 2.0 Å", "on_the_relaxed_bare_face": "each element's outermost atom lies at a depth of 0.0 Å for N and 0.3 Å for V", "note": "The lattice lengths are the unstrained crystal's, and the bare levels the strained film's.", "bare_work_function_eV": 3.79}, "fit": "12 cells of VN(100) on 4 of Ti₅Se₄(110), with [011] along [1-13], in 95.2 Å² and 216 atoms; the film is strained by −1.0% and −4.6% in the plane and +1.8% along its normal", "values": {"work_of_separation_J_per_m2": 1.09, "shortest_distance_across_A": 2.06, "contact_potential_eV": 0.17}, "standard_errors": {}, "definitions": {"work_of_separation_J_per_m2": "The energy to part the interface into two relaxed slabs, with the film still strained.", "shortest_distance_across_A": "The shortest distance between an atom of the substrate and one of the film.", "contact_potential_eV": "The film's work function less the substrate's, on the bare faces that join."}, "search": ["the learned potential PET-MAD, with D3's dispersion, relaxed 32 placings, and has a work of separation of 1.30 J/m² for this one", "Ti₅Se₄ ends, before relaxing and in one cell of its face, in TiSe, Se at 0.8 Å, Ti at 1.8 Å, Ti at 2.3 Å", "VN ends, before relaxing and in one cell of its face, in VN, VN at 2.0 Å"], "other_endings": [], "bonding": "shortest distance across 2.06 Å (N–Ti, the film's atom first); contacts within 1.17 times their covalent radii and 0.7 Å of both atoms' shortest: N–Ti 5.3 per nm² at 2.06–2.41 Å, V–Ti 2.1 per nm² at 2.78–2.79 Å, V–Se 2.1 per nm² at 2.99–3.06 Å", "structure": {"cell_A": [[5.227, 6.829, 0.0], [-8.712, 6.829, 0.0], [0.0, 0.0, 38.4]], "symbols": "Se Ti Se Ti Ti Ti Se Ti Se Se Ti Se Ti Ti Ti Se Ti Se Se Ti Se Ti Ti Ti Se Ti Se Se Ti Se Ti Ti Ti Se Ti Se Se Ti Se Ti Ti Ti Se Ti Se Se Ti Se Ti Ti Ti Se Ti Se Se Ti Se Ti Ti Ti Se Ti Se Se Ti Se Ti Ti Ti Se Ti Se V N V N V N V N V N V N V N V N V N V N V N V N V N V N V N V N V N V N V N V N V N V N V N V N V N V N V N V N V N V N V N V N V N V N V N V N V N V N V N V N V N V N V N V N V N V N V N V N V N V N V N V N V N V N V N V N V N V N V N V N V N V N V N V N V N V N V N V N V N V N V N V N", "substrate_atoms": 72, "positions_from_the_learned_potential_A": [[-1.74, 8.29, 7.04], [-6.97, 6.42, 7.34], [-3.49, 11.42, 7.79], [-3.48, 9.07, 8.81], [-1.74, 6.84, 9.32], [-1.74, 11.47, 9.72], [-1.74, 9.1, 10.74], [-3.48, 7.28, 11.48], [-3.48, 12.19, 11.53], [-3.49, 8.27, 13.84], [-3.48, 13.18, 13.9], [-1.75, 11.36, 14.58], [-1.75, 8.98, 15.64], [-3.49, 6.8, 16.03], [-3.5, 11.4, 16.49], [-3.48, 9.0, 17.58], [-1.72, 7.25, 18.49], [-1.79, 12.17, 18.18], [1.74, 8.29, 7.04], [-3.49, 6.42, 7.34], [-5.23, 4.59, 7.79], [-0.0, 9.07, 8.81], [1.74, 6.84, 9.32], [-3.48, 4.64, 9.72], [1.74, 9.1, 10.74], [-0.0, 7.28, 11.48], [-5.23, 5.36, 11.53], [0.0, 8.27, 13.83], [-5.23, 6.35, 13.89], [-3.49, 4.52, 14.56], [1.76, 8.98, 15.66], [0.02, 6.81, 16.03], [-5.23, 4.59, 16.47], [-0.01, 9.04, 17.55], [1.75, 7.35, 18.53], [-3.45, 5.34, 18.16], [-5.23, 8.29, 7.04], [3.48, 6.42, 7.34], [1.74, 4.59, 7.79], [-6.97, 9.07, 8.81], [-5.23, 6.84, 9.32], [3.48, 4.64, 9.72], [-5.23, 9.1, 10.74], [-6.97, 7.28, 11.48], [1.74, 5.36, 11.53], [-6.96, 8.26, 13.85], [1.75, 6.36, 13.89], [-5.22, 11.36, 14.58], [-5.22, 8.99, 15.66], [-6.98, 6.8, 16.08], [1.75, 4.56, 16.46], [-6.92, 9.02, 17.61], [-5.21, 7.17, 18.51], [3.41, 5.38, 18.2], [-0.0, 1.46, 7.04], [-0.0, 6.42, 7.34], [-1.74, 4.59, 7.79], [-1.74, 2.25, 8.81], [0.0, 0.01, 9.32], [-0.0, 4.64, 9.72], [-0.0, 2.27, 10.74], [3.48, 7.28, 11.48], [-1.74, 5.36, 11.53], [-1.73, 1.44, 13.85], [-1.74, 6.36, 13.89], [0.01, 4.52, 14.56], [0.02, 2.16, 15.67], [3.49, 6.83, 16.07], [-1.73, 4.58, 16.44], [-1.7, 2.24, 17.58], [0.02, 0.46, 18.68], [0.0, 5.36, 18.17], [2.32, 8.05, 31.08], [2.54, 6.06, 31.36], [0.37, 7.77, 29.28], [2.33, 8.05, 29.12], [2.33, 8.06, 27.07], [0.37, 7.77, 27.07], [0.29, 7.54, 25.13], [2.23, 7.94, 24.92], [2.21, 7.97, 22.72], [0.27, 7.58, 22.95], [0.22, 7.75, 20.95], [2.18, 7.87, 20.55], [4.5, 6.35, 31.08], [-3.99, 11.18, 31.36], [2.55, 6.06, 29.28], [4.51, 6.34, 29.12], [4.5, 6.35, 27.07], [2.54, 6.06, 27.07], [2.4, 5.97, 25.12], [4.4, 6.17, 24.94], [4.41, 6.15, 22.74], [2.46, 5.97, 22.95], [2.55, 5.83, 20.93], [4.49, 6.25, 20.71], [-2.04, 11.47, 31.08], [-1.81, 9.48, 31.36], [-3.99, 11.18, 29.28], [-2.03, 11.47, 29.12], [-2.03, 11.47, 27.07], [-3.99, 11.19, 27.07], [-4.07, 10.96, 25.13], [-2.12, 11.37, 24.98], [-2.14, 11.42, 22.84], [-4.08, 11.01, 22.98], [-4.13, 11.03, 21.0], [-2.15, 11.29, 20.86], [0.14, 9.76, 31.08], [0.36, 7.77, 31.36], [-1.81, 9.48, 29.28], [0.15, 9.76, 29.12], [0.15, 9.76, 27.07], [-1.81, 9.48, 27.07], [-1.96, 9.37, 25.12], [0.04, 9.57, 24.96], [0.08, 9.54, 22.8], [-1.9, 9.38, 22.97], [-1.91, 9.33, 20.99], [0.04, 9.69, 20.73], [-1.16, 3.5, 31.08], [-0.94, 1.51, 31.36], [-3.12, 3.21, 29.28], [-1.16, 3.5, 29.12], [-1.16, 3.5, 27.07], [-3.12, 3.22, 27.07], [-3.26, 3.07, 25.12], [-1.25, 3.35, 24.96], [-1.22, 3.34, 22.8], [-3.2, 3.11, 22.95], [-3.24, 3.05, 20.98], [-1.29, 3.4, 20.69], [1.01, 1.79, 31.08], [-7.48, 6.63, 31.36], [-0.94, 1.51, 29.28], [1.02, 1.79, 29.12], [1.02, 1.8, 27.07], [-0.94, 1.51, 27.07], [-1.04, 1.29, 25.12], [0.9, 1.65, 24.92], [0.9, 1.68, 22.69], [-1.04, 1.34, 22.91], [-1.13, 1.49, 20.91], [0.87, 1.61, 20.59], [-5.52, 6.92, 31.08], [-5.3, 4.92, 31.36], [-7.47, 6.63, 29.28], [-5.51, 6.91, 29.12], [-5.51, 6.92, 27.07], [-7.48, 6.63, 27.07], [-7.62, 6.53, 25.12], [-5.61, 6.76, 24.94], [-5.59, 6.75, 22.76], [-7.57, 6.54, 22.93], [-7.43, 6.42, 20.92], [-5.53, 6.82, 20.6], [-3.34, 5.21, 31.08], [-3.12, 3.22, 31.36], [-5.29, 4.92, 29.28], [-3.33, 5.21, 29.12], [-3.34, 5.21, 27.07], [-5.3, 4.93, 27.07], [-5.39, 4.7, 25.13], [-3.44, 5.05, 24.98], [-3.46, 5.14, 22.83], [-5.4, 4.75, 22.99], [-5.39, 4.78, 21.02], [-3.43, 5.06, 20.91], [0.58, 5.78, 31.08], [0.8, 3.79, 31.36], [-1.37, 5.49, 29.28], [0.59, 5.78, 29.12], [0.58, 5.78, 27.07], [-1.38, 5.5, 27.07], [-1.51, 5.36, 25.12], [0.48, 5.58, 24.98], [0.52, 5.57, 22.81], [-1.47, 5.36, 22.97], [-1.46, 5.28, 21.02], [0.5, 5.63, 20.9], [2.76, 4.07, 31.08], [-5.74, 8.91, 31.36], [0.8, 3.78, 29.28], [2.76, 4.07, 29.12], [2.76, 4.07, 27.07], [0.8, 3.79, 27.07], [0.72, 3.56, 25.14], [2.67, 3.95, 24.96], [2.67, 3.98, 22.81], [0.72, 3.63, 22.96], [0.67, 3.6, 20.96], [2.62, 3.91, 20.73], [-3.78, 9.19, 31.08], [-3.56, 7.2, 31.36], [-5.73, 8.91, 29.28], [-3.77, 9.19, 29.12], [-3.77, 9.19, 27.07], [-5.73, 8.91, 27.07], [-5.88, 8.76, 25.12], [-3.89, 9.01, 24.96], [-3.83, 8.99, 22.8], [-5.83, 8.77, 22.92], [-5.88, 8.85, 20.96], [-3.88, 9.1, 20.76], [-1.6, 7.48, 31.08], [-1.38, 5.49, 31.36], [-3.55, 7.2, 29.28], [-1.59, 7.48, 29.12], [-1.59, 7.49, 27.07], [-3.55, 7.2, 27.07], [-3.64, 6.99, 25.13], [-1.68, 7.37, 24.94], [-1.69, 7.4, 22.76], [-3.64, 7.06, 22.99], [-3.6, 7.15, 20.97], [-1.68, 7.32, 20.55]], "relaxed_positions_A": [[-1.74, 8.29, 7.04], [-6.97, 6.42, 7.34], [-3.49, 11.42, 7.79], [-3.48, 9.07, 8.81], [-1.74, 6.84, 9.32], [-1.74, 11.47, 9.72], [-1.74, 9.1, 10.74], [-3.48, 7.28, 11.48], [-3.48, 12.19, 11.53], [-3.48, 8.27, 13.86], [-3.48, 13.19, 13.91], [-1.75, 11.37, 14.61], [-1.75, 8.99, 15.69], [-3.47, 6.81, 16.08], [-3.49, 11.38, 16.53], [-3.49, 8.98, 17.63], [-1.74, 7.27, 18.59], [-1.78, 12.17, 18.21], [1.74, 8.29, 7.04], [-3.49, 6.42, 7.34], [-5.23, 4.59, 7.79], [-0.0, 9.07, 8.81], [1.74, 6.84, 9.32], [-3.48, 4.64, 9.72], [1.74, 9.1, 10.74], [0.0, 7.28, 11.48], [-5.23, 5.36, 11.53], [0.01, 8.28, 13.86], [-5.23, 6.35, 13.9], [-3.48, 4.54, 14.6], [1.75, 9.0, 15.7], [0.02, 6.82, 16.09], [-5.23, 4.56, 16.49], [-0.02, 9.02, 17.6], [1.77, 7.4, 18.61], [-3.44, 5.33, 18.18], [-5.23, 8.29, 7.04], [3.48, 6.42, 7.34], [1.74, 4.59, 7.79], [-6.97, 9.07, 8.81], [-5.23, 6.84, 9.32], [3.48, 4.64, 9.72], [-5.23, 9.1, 10.74], [-6.97, 7.28, 11.48], [1.74, 5.36, 11.53], [-6.96, 8.27, 13.86], [1.76, 6.37, 13.9], [-5.22, 11.38, 14.61], [-5.23, 8.98, 15.7], [-6.99, 6.81, 16.1], [1.75, 4.55, 16.5], [-6.93, 8.98, 17.64], [-5.2, 7.15, 18.59], [3.41, 5.38, 18.25], [-0.0, 1.46, 7.04], [-0.0, 6.42, 7.34], [-1.74, 4.59, 7.79], [-1.74, 2.25, 8.81], [0.0, 0.01, 9.32], [-0.0, 4.64, 9.72], [-0.0, 2.27, 10.74], [3.48, 7.28, 11.48], [-1.74, 5.36, 11.53], [-1.73, 1.45, 13.87], [-1.73, 6.37, 13.89], [0.02, 4.55, 14.59], [0.02, 2.16, 15.71], [3.49, 6.82, 16.12], [-1.7, 4.58, 16.48], [-1.7, 2.23, 17.61], [-0.01, 0.46, 18.68], [0.02, 5.39, 18.24], [2.18, 7.97, 31.2], [2.4, 5.97, 31.48], [0.23, 7.68, 29.4], [2.19, 7.96, 29.24], [2.19, 7.97, 27.19], [0.23, 7.68, 27.19], [0.32, 7.6, 25.23], [2.23, 8.03, 25.0], [2.18, 8.04, 22.79], [0.24, 7.64, 23.02], [0.17, 7.82, 21.04], [2.12, 7.89, 20.6], [4.36, 6.26, 31.2], [-4.13, 11.1, 31.48], [2.41, 5.97, 29.4], [4.37, 6.26, 29.24], [4.37, 6.26, 27.19], [2.41, 5.98, 27.19], [2.34, 6.08, 25.23], [4.36, 6.24, 25.05], [4.38, 6.24, 22.82], [2.44, 6.05, 23.04], [2.47, 5.85, 21.05], [4.45, 6.34, 20.73], [-2.17, 11.38, 31.2], [-1.95, 9.39, 31.48], [-4.12, 11.09, 29.4], [-2.16, 11.38, 29.24], [-2.17, 11.38, 27.19], [-4.13, 11.1, 27.19], [-4.04, 11.03, 25.23], [-2.14, 11.46, 25.06], [-2.19, 11.46, 22.91], [-4.12, 11.06, 23.04], [-4.21, 11.15, 21.07], [-2.2, 11.35, 20.87], [0.01, 9.67, 31.2], [0.23, 7.68, 31.48], [-1.95, 9.39, 29.4], [0.01, 9.67, 29.24], [0.01, 9.68, 27.19], [-1.95, 9.39, 27.19], [-2.02, 9.5, 25.24], [-0.01, 9.65, 25.06], [-0.0, 9.62, 22.89], [-1.96, 9.43, 23.04], [-1.92, 9.45, 21.09], [0.03, 9.75, 20.77], [-1.3, 3.41, 31.2], [-1.08, 1.42, 31.48], [-3.25, 3.13, 29.4], [-1.29, 3.41, 29.24], [-1.3, 3.42, 27.19], [-3.26, 3.13, 27.19], [-3.27, 3.16, 25.25], [-1.29, 3.42, 25.04], [-1.3, 3.43, 22.87], [-3.27, 3.17, 23.01], [-3.23, 3.11, 21.05], [-1.31, 3.45, 20.71], [0.88, 1.71, 31.2], [-7.61, 6.54, 31.48], [-1.08, 1.42, 29.4], [0.89, 1.7, 29.24], [0.88, 1.71, 27.19], [-1.08, 1.42, 27.19], [-1.06, 1.41, 25.24], [0.86, 1.69, 25.0], [0.88, 1.72, 22.76], [-1.07, 1.42, 22.94], [-1.18, 1.53, 20.97], [0.82, 1.63, 20.61], [-5.66, 6.83, 31.2], [-5.44, 4.84, 31.48], [-7.61, 6.54, 29.4], [-5.65, 6.83, 29.24], [-5.65, 6.83, 27.19], [-7.61, 6.55, 27.19], [-7.62, 6.62, 25.24], [-5.64, 6.84, 25.03], [-5.68, 6.83, 22.83], [-7.63, 6.6, 23.02], [-7.47, 6.47, 21.03], [-5.56, 6.89, 20.61], [-3.48, 5.12, 31.2], [-3.26, 3.13, 31.48], [-5.43, 4.83, 29.4], [-3.47, 5.12, 29.24], [-3.47, 5.12, 27.19], [-5.43, 4.84, 27.19], [-5.43, 4.83, 25.24], [-3.49, 5.09, 25.07], [-3.46, 5.17, 22.9], [-5.43, 4.83, 23.03], [-5.44, 4.85, 21.07], [-3.48, 5.12, 20.94], [0.44, 5.69, 31.2], [0.66, 3.7, 31.48], [-1.51, 5.4, 29.4], [0.45, 5.69, 29.24], [0.45, 5.69, 27.19], [-1.51, 5.41, 27.19], [-1.57, 5.46, 25.24], [0.42, 5.62, 25.1], [0.53, 5.64, 22.94], [-1.48, 5.44, 23.05], [-1.52, 5.32, 21.09], [0.45, 5.69, 21.02], [2.62, 3.98, 31.2], [-5.87, 8.82, 31.48], [0.67, 3.7, 29.4], [2.63, 3.98, 29.24], [2.62, 3.98, 27.19], [0.66, 3.7, 27.19], [0.71, 3.61, 25.25], [2.65, 4.04, 25.06], [2.63, 4.05, 22.9], [0.67, 3.67, 23.03], [0.62, 3.64, 21.04], [2.57, 3.94, 20.78], [-3.91, 9.1, 31.2], [-3.69, 7.11, 31.48], [-5.87, 8.82, 29.4], [-3.91, 9.1, 29.24], [-3.91, 9.11, 27.19], [-5.87, 8.82, 27.19], [-5.93, 8.86, 25.24], [-3.95, 9.05, 25.07], [-3.87, 8.99, 22.89], [-5.86, 8.84, 22.99], [-5.92, 8.9, 21.03], [-3.92, 9.15, 20.87], [-1.74, 7.4, 31.2], [-1.52, 5.41, 31.48], [-3.69, 7.11, 29.4], [-1.73, 7.39, 29.24], [-1.73, 7.4, 27.19], [-3.69, 7.11, 27.19], [-3.63, 7.04, 25.24], [-1.69, 7.46, 25.04], [-1.74, 7.43, 22.88], [-3.71, 7.08, 23.07], [-3.61, 7.18, 21.06], [-1.71, 7.39, 20.65]], "largest_force_eV_per_A": 0.077}, "run_times": ["structure search with the learned potential PET-MAD and D3 (216 atoms): 294 s on 16 vCPUs (AMD EPYC).", "r²SCAN+rVV10 relaxation of a slab in our DFT code, 3 runs (72 to 216 atoms): 115 to 2,714 s each on 16 vCPUs (Intel Xeon).", "r²SCAN+rVV10 single point of a slab in our DFT code (216 atoms): 753 s on 60 vCPUs (AMD EPYC).", "r²SCAN+rVV10 single point of a slab in our DFT code, 2 runs (72 to 144 atoms): 127 to 177 s each on 16 vCPUs (Intel Xeon)."]}